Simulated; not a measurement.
{"fragment": "cyclo[CCHCHCHCH]", "formula": "C5H4", "face": "NiSi₂(111)", "about": "Part of a network of reactions for the thermal atomic layer deposition of NiSi2 on itself. The slab was cut from the crystal at rev-vdW-DF2's lattice (a = 5.437 Å), and is 10.9 Å thick, with its lowest 50% of atoms held and Si outermost. In rev-vdW-DF2 it had the lowest surface energy of 18 endings of 9 low-index faces that aren't polar, each in its smallest cell, at chemical potentials midway between those of the film's equilibria with its two neighbouring solids. In rev-vdW-DF2's tests of this slab with Cl, CO and an adatom, a finer k-mesh than the energies' moved an energy of adsorption by up to 0.02 eV (2.5%), a wider cell (where the site was the same) by 0.009 eV (1.1%), and more held layers by 0.01 eV (1.2%), where the percentages are of those energies' mean size.", "method": "Plane-wave PAW DFT. rev-vdW-DF2 made the structures and vibrations, from starts that learned potentials proposed, and r²SCAN+rVV10, optB88-vdW and RPBE are single points on those structures. optB88-vdW is close kin to rev-vdW-DF2, so their agreement shows little, and RPBE has no dispersion, so it binds large fragments too weakly. A star marks what is adsorbed. Each fragment is alone in its cell on a clean face, where a film that grows is crowded and rough. Energies are electronic, with no zero-point energy unless they say so. The slab is Ni36Si72, with its lowest 54 atoms held, in a cell of 1.15 nm² by 27.5 Å, with a dipole correction. Its k-mesh is 2×2 shifted for structures and 3×3 shifted for energies, which are extrapolated from a Gaussian smearing of 0.2 eV. Each energy had a search for lower electronic states. rev-vdW-DF2's also tested for a magnet, and the other methods have spin only where it found one. Free molecules and solids were relaxed in rev-vdW-DF2 too, in cells and meshes of their own, and each method has one cutoff for them and the slab. Atoms count as bonded within 1.22 times the sum of their covalent radii plus 0.1 Å, and hollows of different stacking aren't told apart. Wavenumbers are with the slab held still, so by the reduced mass the stretch of a bond to one of its atoms is too low, by up to about half where that atom is much the lighter.", "search": "The learned potential PET-MAD relaxed 112 starts, which were made by docking it at random sites. It then tried 96 changes to the lowest. Another learned potential relaxed 144 more starts. DFT relaxed 2 of the proposed structures.", "known_errors": ["Against 9 binding energies of H, O and small molecules on Ru, Rh and Ir, derived from measurements, the mean absolute error was 0.33 eV (29% of the mean size) in rev-vdW-DF2, 0.49 (43%) in r²SCAN+rVV10, 0.33 (29%) in optB88-vdW and 0.29 (25%) in RPBE. In rev-vdW-DF2, all of them were too strong. RPBE's error is mostly that of NH₃ and two alkanes, which it binds too weakly or not at all. In rev-vdW-DF2, 7 differences between them of over 0.2 eV (0.61 on average) were 25% off, and 100% had the right sign. So rev-vdW-DF2 missed our pass mark (0.2 eV and 25%, with differences under 50% off and 85% right in sign). Trends between faces are barely tested. No measured case had a halogen, a precursor or a large ligand, or was on Mo or a compound.", "A random 75 early fragments were searched again, about three times as hard and from another seed. In rev-vdW-DF2 that found a state over 0.1 eV lower (3% of a mean formation energy) in 6 of them, by at most 0.8 eV. The larger ones among them had had about 50 to 65 starts on PET-MAD, where later ones have 112."], "formation_energy_eV": {"reaction": "5 CH4(g) → cyclo[CCHCHCHCH]* + 8 H2(g)", "rev-vdW-DF2": 5.55, "r²SCAN+rVV10": 6.2, "optB88-vdW": 5.52, "RPBE": 6.99, "range": "1.47 eV, 24% of their mean size (0.68 eV without RPBE)", "signs": "agree"}, "in_rev-vdW-DF2": {"bonded": "C to 1 Ni and 1 Si; C to 1 Si (×2)", "bonds_to_the_slab_Å": {"C1–Si(s)": [1.9], "C1–Ni(s)": [2.07], "C2–Si(s)": [2.02], "C8–Si(s)": [2.01]}, "own_bonds_Å": {"C1–C2": 1.52, "C2–H3": 1.1, "C2–C4": 1.48, "C4–H5": 1.09, "C4–C6": 1.35, "C6–H7": 1.09, "C1–C8": 1.52, "C6–C8": 1.48, "C8–H9": 1.1}, "bader_charge_e": -1.63, "bader_charges_e": {"C1": -0.79, "C2": -0.48, "H3": 0.05, "C4": -0.03, "H5": 0.04, "C6": -0.04, "H7": 0.04, "C8": -0.48, "H9": 0.05}, "work_function_eV": {"clean": 4.74, "with_it": 4.36}, "d_band_centre_of_the_bonded_atoms_when_clean_eV": -2.67, "largest_move_of_a_slab_atom_Å": 0.19, "poses_and_their_eV_above_it_on_the_structures_mesh": [["C to 1 Ni and 1 Si; C to 1 Si (×2)", 0.0], ["C to 1 Si (×2)", 0.38]], "structure_Å": "C1 0.00 0.00 1.10; C2 1.22 -0.70 1.68; H3 1.09 -1.74 2.01; C4 1.77 0.24 2.68; H5 2.63 0.01 3.31; C6 1.09 1.41 2.68; H7 1.32 2.28 3.30; C8 0.00 1.41 1.68; H9 -0.97 1.82 2.00; Ni(s) 0.43 0.24 -0.91; Si(s) -1.43 -0.83 0.16; Si(s) 2.32 -0.89 0.00; Si(s) 0.40 2.45 0.00"}, "run_times": ["a search for a fragment's poses with the learned potential PET-MAD (117 atoms): 951 s on 16 vCPUs (AMD EPYC).", "relaxations with a learned potential, and not DFT (117 atoms): 24 s on one shared H100.", "rev-vdW-DF2 relaxation of a slab, 3 runs (108 to 117 atoms): 33 to 208 s each on 16 vCPUs (AMD EPYC).", "rev-vdW-DF2 single point on a slab, with a search for lower electronic states, 3 runs (108 to 117 atoms): 26 to 380 s each on 16 vCPUs (AMD EPYC).", "r²SCAN+rVV10 single point on a slab, with a search for lower electronic states, 2 runs (108 to 117 atoms): 128 to 259 s each on 16 vCPUs (AMD EPYC).", "optB88-vdW single point on a slab, with a search for lower electronic states, 2 runs (108 to 117 atoms): 47 to 89 s each on 16 vCPUs (AMD EPYC).", "RPBE single point on a slab, with a search for lower electronic states, 2 runs (108 to 117 atoms): 45 to 63 s each on 16 vCPUs (AMD EPYC).", "rev-vdW-DF2 force constants of an adsorbate by finite differences in the DFT code, 2 runs (117 atoms): 631 to 633 s each on 16 vCPUs (AMD EPYC)."]}